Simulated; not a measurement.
{"formula": "CaPt3Ga2", "space_group": "P6/mmm", "property": "orbital make-up of the electronic states", "method": {"name": "r²SCAN, with Löwdin's projections of the states", "program": "our DFT code", "known_error": "In our tests on 61 crystals, our DFT code and VASP agreed within 0.05 eV on a centre and 1 point on a share nine times in ten, but another choice of orbitals often changes a share by 10 to 60% of itself, and typically moves a centre by 0.1 eV, or by 0.3 for an early metal's d and 0.7 for a metal's p."}, "notes": ["Our DFT code projects the states on free atoms' orbitals, made orthogonal by Löwdin's method, and our own script averages over energy, so counts and shares are approximate.", "A shell's centre is the mean energy of the middle 80% of its filled states, over all its element's atoms, and its marks are the means around their 10% and 90% points. Its count includes its share of the bonds, so a formally empty shell has one too.", "Energies are from the Fermi level, and states are counted down to −12 eV, or −17 for Ga 4s and Ga 4p. A shell may have gaps between its marks, so its centre is a mean and needn't be a level. Weight in a distant band can pull a mark far out, and the centre too.", "Densities of states are of both spins, and are converged to about 5%, except beside narrow peaks and in dips. Those at the Fermi level are averaged over about 0.1 eV, so beside a steep edge they take in its tail.", "The rest of the states lies in shells that aren't named, such as most elements' outer s, or in no orbital, as between the atoms. Most metals' empty p shells aren't projected on, so their neighbours' counts and shares take in part of that weight.", "The empty d shell of Ca is projected on for the shares, and not for the counts.", "The d shell of Ca is wide enough to take in part of the neighbours' states, so its weight at the Fermi level can be too high.", "These states are calculated without spin–orbit coupling, which would split Pt 5d."], "structure": {"cell": {"a": 5.597, "c": 3.936}, "sites": [["Ca", "1a", 0, 0, 0], ["Pt", "3g", 0.5, 0, 0.5], ["Ga", "2c", "1/3", "2/3", 0]], "relaxed_in": "r²SCAN", "starting_structure": "a calculated one from the Open Quantum Materials Database"}, "values": {"filled_shells": {"Pt 5d": {"electrons_per_atom": 9.1, "centre_eV": -3.69, "lower_mark_eV": -5.9, "upper_mark_eV": -1.9}, "Ga 4s": {"electrons_per_atom": 1.2, "centre_eV": -7.37, "lower_mark_eV": -10.0, "upper_mark_eV": -1.8}, "Ga 4p": {"electrons_per_atom": 2.4, "centre_eV": -4.05, "lower_mark_eV": -7.6, "upper_mark_eV": -0.7}}, "states_at_the_fermi_level_per_eV_per_atom": 0.2, "mean_states_per_eV_per_atom_in_ranges_from_the_fermi_level": {"−1.5 to 0 eV": 0.37, "−0.3 to 0 eV": 0.26, "0 to 0.3 eV": 0.19, "0 to 1.5 eV": 0.35}, "shares_at_the_fermi_level_percent": {"Ga 4p": 36, "Pt 5d": 33, "Ca 3d": 10, "Ga 4s": 6, "the rest": 16}, "states_at_the_fermi_level_per_eV_per_atom_of_its_element": {"Ca 3d": 0.11, "Pt 5d": 0.13, "Ga 4s": 0.034, "Ga 4p": 0.21}}, "ground_state": {"method": "r²SCAN", "program": "our DFT code", "energy_above_hull_meV_per_atom": 0, "magnetic_order": "none"}, "notes_on_the_results": {"notes": ["Within 1.5 eV of the Fermi level the density of states, per eV and atom and averaged over about 0.1 eV, is highest (0.53) at +0.95 eV. Within 1.5 eV of the Fermi level it is lowest (0.18) at +0.05 eV."]}, "run_times": {"this_property": ["Our DFT code, r²SCAN single point with density of states, 2 runs (6 atoms, 576 k-points, 3,332-point k-mesh for the density of states): 24 to 27 s each on 4 vCPUs (AMD EPYC).", "Of these, the runs added for the analysis of the shells (methods run: r²SCAN) used 96 vCPU-seconds.", "Of these, the runs added for the analysis of the Fermi level (methods run: r²SCAN) used 1.8 vCPU-minutes.", "A calculation may also rest on runs that weren't added for it."]}}